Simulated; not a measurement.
{"formula": "ZrCo5B2", "space_group": "Immm", "property": "orbital make-up of the electronic states", "method": {"name": "r²SCAN, with Löwdin's projections of the states", "program": "our DFT code", "known_error": "In our tests on 61 crystals, our DFT code and VASP agreed within 0.05 eV on a centre and 1 point on a share nine times in ten, but another choice of orbitals often changes a share by 10 to 60% of itself, and typically moves a centre by 0.1 eV, or by 0.3 for an early metal's d and 0.7 for a metal's p."}, "notes": ["Our DFT code projects the states on free atoms' orbitals, made orthogonal by Löwdin's method, and our own script averages over energy, so counts and shares are approximate.", "A shell's centre is the mean energy of the middle 80% of its filled states, over all its element's atoms, and its marks are the means around their 10% and 90% points. Its count includes its share of the bonds, so a formally empty shell has one too.", "Energies are from the Fermi level, and states are counted down to −12 eV, or −17 for Zr 4d and B 2p. A shell may have gaps between its marks, so its centre is a mean and needn't be a level. Weight in a distant band can pull a mark far out, and the centre too.", "Densities of states are of both spins, and are converged to about 5%, except beside narrow peaks and in dips. Those at the Fermi level are averaged over about 0.1 eV, so beside a steep edge they take in its tail.", "The rest of the states lies in shells that aren't named, such as most elements' outer s, or in no orbital, as between the atoms. Most metals' empty p shells aren't projected on, so their neighbours' counts and shares take in part of that weight.", "The remaining notes are on the crystal's structure and ground state.", "r²SCAN puts the magnetic metals Cr, Fe and Co too low in energy beside many of their compounds, so one that has been made can seem unstable, most of all where that element is among its competing phases.", "r²SCAN can give a metal moments that are too large, or that the real one lacks, and can choose the wrong order."], "structure": {"cell": {"a": 3.191, "b": 6.398, "c": 8.303}, "sites": [["Zr", "2a", 0, 0, 0], ["Co", "2d", 0.5, 0, 0.5], ["Co", "8l", 0, 0.1903, 0.3457], ["B", "4j", 0.5, 0, 0.2496]], "relaxed_in": "r²SCAN", "starting_structure": "a calculated one from the Alexandria database"}, "values": {"filled_shells": {"Zr 4d": {"electrons_per_atom": 3.0, "centre_eV": -2.93, "lower_mark_eV": -6.5, "upper_mark_eV": -0.6}, "Co 3d": {"electrons_per_atom": 7.8, "centre_eV": -2.75, "lower_mark_eV": -5.0, "upper_mark_eV": -0.7}, "B 2p": {"electrons_per_atom": 2.8, "centre_eV": -4.35, "lower_mark_eV": -6.5, "upper_mark_eV": -1.6}}, "states_at_the_fermi_level_per_eV_per_atom": 0.59, "mean_states_per_eV_per_atom_in_ranges_from_the_fermi_level": {"−1.5 to 0 eV": 0.77, "−0.3 to 0 eV": 0.7, "0 to 0.3 eV": 0.7, "0 to 1.5 eV": 0.8}, "shares_at_the_fermi_level_percent": {"Co 3d": 77, "Zr 4d": 10, "B 2p": 6, "the rest": 6}, "states_at_the_fermi_level_per_eV_per_atom_of_its_element": {"Zr 4d": 0.48, "Co 3d": 0.73, "B 2p": 0.15}}, "ground_state": {"method": "r²SCAN", "program": "our DFT code", "energy_above_hull_meV_per_atom": 157, "magnetic_order": "ferromagnetic"}, "notes_on_the_results": {"notes": ["Within 1.5 eV of the Fermi level the density of states, per eV and atom and averaged over about 0.1 eV, is highest (1.09) at +0.60 eV. Within 1.5 eV of the Fermi level it is lowest (0.48) at +1.45 eV."]}, "run_times": {"this_property": ["Our DFT code, r²SCAN single point with density of states (8 atoms, 12×12×12 k-mesh, 23×23×23 k-mesh for the density of states, spin-polarised): 4.2 min on 16 vCPUs (Intel Xeon)."]}}